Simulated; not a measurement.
{"formula": "HfNi15Si4", "space_group": "P4/mmm", "property": "optical response and colour of a metal", "method": {"name": "r²SCAN", "program": "dft", "known_error": "In our tests on 21 metals, its reflectance near 633 nm missed the measured one by 4 percentage points in the median, but by 19 to 28 in copper, TiN and AuAl₂, and in an earlier test by 38 in VN."}, "notes": ["The spectrum is that of independent particles, without local fields or spin–orbit coupling. The free electrons' damping isn't calculated, but taken as 0.1 eV. The transitions between bands are smeared by 0.1 eV, and their lifetimes, which would smooth peaks and dips, are left out.", "A reflectance is a flat surface's at normal incidence, and the colour is that of its mirror reflection in daylight. They and ε are means over polarisations. The film is free-standing and has that mean ε, and the sunlight is AM1.5G. The sphere is far smaller than the wavelength, and a value for a range is a mean over photon energy.", "The lowest plasmon is taken as the first energy at which ε₁ rises through zero with an ε₂ under 2, or under 5 if that zero is sharp. The strongest peak of energy loss can lie far higher. Over 8 eV ε₁ often grazes zero, so the plasmon can be many eV wide, and another zero could have counted. Its energy hasn't been tested against measurement."], "values": {"unscreened_plasma_energy_of_free_electrons_eV": 1.82, "least_unscreened_plasma_energy_over_polarisations_eV": 1.29, "polarisation_of_plasmon_and_onset": "across c", "lowest_plasmon_eV": 19.29, "interband_onset_eV": null, "reflectance_percent": {"450 nm": 55, "550 nm": 65, "633 nm": 67, "650 nm": 67}, "permittivity_at_633_nm": {"ε1": -10, "ε2": 32}, "interband_ε2": {"0.5 eV": 28, "0.75 eV": 51, "1 eV": 53, "1.25 eV": 56, "1.5 eV": 54, "2 eV": 31, "3 eV": 11, "5 eV": 8.7}, "plasmonic_quality_−ε1/ε2_at_633_nm": 0.31, "colour_CIELAB": {"L*": 84, "a*": -1, "b*": 9, "C*": 9}, "sunlight_absorbed_by_an_opaque_piece_percent": 37, "daylight_through_a_10_nm_film_percent": 18, "width_of_hyperbolic_range_eV": 0.0, "absorption_of_a_small_sphere_in_water_um2_per_um3": {"400 to 700 nm": 16, "700 to 1350 nm": 2.6}, "mean_interband_ε2_from_800_to_2500_nm": 51}, "structure": {"cell": {"a": 3.527, "c": 17.418}, "sites": [["Hf", "1a", 0, 0, 0], ["Ni", "1c", 0.5, 0.5, 0], ["Ni", "2e", 0, 0.5, 0.5], ["Ni", "2h", 0.5, 0.5, 0.208], ["Ni", "2h", 0.5, 0.5, 0.4024], ["Ni", "4i", 0, 0.5, 0.1111], ["Ni", "4i", 0, 0.5, 0.3048], ["Si", "2g", 0, 0, 0.2073], ["Si", "2g", 0, 0, 0.4026]], "relaxed_in": "r²SCAN", "starting_structure": "a guess, made by putting other elements into a known structure and scaling its cell"}, "ground_state": {"method": "r²SCAN", "program": "dft", "energy_above_hull_meV_per_atom": 19, "magnetic_order": "none"}, "notes_on_the_results": {"notes": ["The free electrons' plasma energy is 1.82 eV (2.0 across c and 1.3 along c). The plasmon is given for light polarised across c, where the crystal conducts best. That polarisation's ε₁ first rises through zero at 0.23 eV, but with an ε₂ of 54 that is too damped to count as a plasmon. The lowest zero that is sharp, or has little loss, is the plasmon at 19.29 eV.", "Up to 8 eV, the mean ε₂ of the transitions between bands has a local peak of 60 at 1.4 eV. For light polarised across c, the ε₂ of the transitions between bands is already over 1 at 0.3 eV, the lowest energy that is looked at, so no onset is given. A clear window, in which it stays under 1 just above the plasmon, is looked for only where the plasmon lies under 5 eV.", "The absorption of a small sphere of it in water has no strong, clear peak between 0.5 and 5 eV, but rises to 53 μm² per μm³ by 5 eV. The sphere's plasmon needs ε₁ near −3.5 and a small ε₂.", "From 3.42 eV to 4.17 eV, ε₁ is negative for one polarisation and positive for another, and that is the widest of several such stretches. But to count as hyperbolic it has to be larger in size than ε₂ in both, and no such range is 0.05 eV wide. Within that stretch it comes nearest at 3.60 eV, where ε is −1.1 + 11i across c and 0.95 + 10i along c."]}, "run_times": {"this_property": ["r²SCAN single point with independent-particle optics (20 atoms, 288 k-points, 312 bands, k·p interpolation between the k-points): 15 min on 4 vCPUs (Intel Xeon)."]}}